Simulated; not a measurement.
{"formula": "AgAsO4", "space_group": "C2/c", "property": "electronic permittivity and Born charges", "method": {"name": "HSE06 perturbation theory, with the ions held, on the structure from r²SCAN", "program": "dft", "known_error": "In our tests of HSE06 on 19 crystals without moments, the electronic permittivity was typically 2% from the measured one, and at worst 35% too low."}, "notes": ["The indices and the reflectance, at normal incidence, hold well below the gap and above the vibrations, and the polarisability is by Clausius and Mossotti's relation. A single permittivity is a mean over directions, and the single index and the reflectance follow from the mean electronic permittivity. The principal indices are listed lowest first, and the birefringence is their spread.", "Tensors have x along a and y in the plane of a and b, and a Born tensor is that of the atom at its site's listed position, with a row for each direction of the field. An element's sites are numbered in the structure's order.", "The structure's stability wasn't tested in HSE06.", "The remaining notes are on the crystal's structure and ground state.", "In our tests on oxides and fluorides of Cu or Ag that is beyond divalent, the gap in r²SCAN was typically 45 to 65% narrower than HSE06's, which may itself be too wide."], "values": {"electronic_permittivity": 4.28, "refractive_index": 2.07, "principal_refractive_indices": [1.892, 2.091, 2.209], "birefringence": 0.316, "reflectance_below_the_gap": 0.121, "electronic_polarisability_Å3_per_formula_unit": 11.2, "electronic_permittivity_tensor": [[4.62, 0, -0.25], [0, 3.58, 0], [-0.25, 0, 4.62]], "born_charges_e": [{"site": "Ag", "mean": 2.51, "tensor": [[2.99, 0.82, 0.32], [1.3, 1.79, 0.59], [-0.68, 0.53, 2.75]]}, {"site": "As", "mean": 4.39, "tensor": [[4.52, 0, -2.45], [0, 4.15, 0], [2.11, 0, 4.49]]}, {"site": "O1", "mean": -1.75, "tensor": [[-2.13, -0.67, 1.36], [-0.49, -1.3, 0.83], [0.48, 0.65, -1.83]]}, {"site": "O2", "mean": -1.69, "tensor": [[-1.63, -0.73, -0.3], [-0.89, -1.66, -0.75], [-1.19, -0.97, -1.79]]}]}, "structure": {"cell": {"a": 8.076, "b": 5.848, "c": 7.663, "beta": 96.52}, "sites": [["Ag", "4c", 0.25, 0.25, 0], ["As", "4e", 0, 0.0721, 0.25], ["O", "8f", 0.0197, 0.2355, 0.0696], ["O", "8f", 0.1817, 0.0764, 0.7803]], "relaxed_in": "r²SCAN", "starting_structure": "a guess, made by putting other elements into another crystal's structure, and relaxing or resizing it with learned potentials"}, "ground_state": {"method": "r²SCAN", "program": "dft", "energy_above_hull_meV_per_atom": 75, "magnetic_order": "none"}, "run_times": {"this_property": ["HSE06 single point (12 atoms, 30 k-points): 12 s on 16 vCPUs (Intel Xeon).", "HSE06 DFPT permittivity and Born charges with their ground state (12 atoms, 30 k-points, further k-points of its own for the field's response): 73 s on 16 vCPUs (Intel Xeon).", "Together these used 23 vCPU-minutes."]}}